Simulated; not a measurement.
{"formula": "NbAlB4", "space_group": "Immm", "property": "Bader charges", "method": {"name": "r²SCAN, with Bader's analysis of the density", "program": "our DFT code", "known_error": "In our tests on over 100 crystals, our DFT code's and VASP's mean charges of an element differed by 0.01 e in the median, and by about 0.3 e at most, in perchlorates, where our DFT code's match a calculation with all the electrons."}, "notes": ["A Bader charge is not an oxidation state: in a salt it's usually smaller, and in an alloy it also counts how the atoms share the space.", "Our own script averages the atoms' charges, and gives any maximum of the density on a bond between two like atoms of a non-metal or metalloid to those atoms.", "Electrons between the atoms, as in an electride, count as an atom's unless the density has a maximum there."], "values": {"mean_charges_e": {"Nb": 1.32, "Al": 2.31, "B": -0.91}, "mean_basin_volumes_Å3": {"Nb": 11.9, "Al": 4.5, "B": 9.3}}, "structure": {"cell": {"a": 2.999, "b": 5.189, "c": 6.879}, "sites": [["Nb", "2a", 0, 0, 0], ["Al", "2c", 0.5, 0.5, 0], ["B", "8l", 0, 0.3352, 0.2452]], "relaxed_in": "r²SCAN", "starting_structure": "a calculated one from the Alexandria database"}, "ground_state": {"method": "r²SCAN", "program": "our DFT code", "energy_above_hull_meV_per_atom": 33, "magnetic_order": "none"}, "notes_on_the_results": {"notes": ["The remaining notes are on the crystal's structure and ground state.", "Another structure of this formula, one from OQMD in space group P6/mmm, lies 11 meV per atom below the crystal."]}, "run_times": {"this_property": ["Our DFT code, r²SCAN single point with Bader charges (6 atoms, 1,728 k-points): 15 s on 4 vCPUs (AMD EPYC)."]}}